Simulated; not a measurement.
{"material": "Pn-3m SiC₂N₄(100), distorted by relaxation, on I4/mmm WSi₂(001)", "what": "A dielectric film's permittivity, and the inverse capacitance of its ideal interface, calculated in r²SCAN+rVV10", "check_against_measurements": "The interface capacitance from this method failed its check against measurements, so it is only an ideal, abrupt interface's and shouldn't be taken for a real device's. On six measured capacitors it did worse than guessing, being about 60 m²/F too low for two of amorphous Al₂O₃, for which sapphire stood in, and from 7 too low to 9 too high for the others. The permittivities were far better than guessing, but also missed the bars that were set beforehand: the static one through a few crystals with soft modes, and the electronic one narrowly.", "cell": {"method": "Both lattices are from r²SCAN+rVV10 in VASP, and the electrode is strained to fit the film. This is the pair's smallest fit, whose faces needn't be those that would grow. The learned potential PET-MAD, with D3's dispersion, relaxed 32 placings and chose the endings and how the two lie. r²SCAN+rVV10 in our DFT code then relaxed the stack to 0.01 eV/Å, within any symmetry that it nearly had, and with the electrode's last 3 Å held where that potential left it. The DFT runs have no spin. It wasn't searched for unstable modes, and nothing tests whether the two would react.", "film": {"bulk_lattice_lengths_A": [6.639, 6.639, 6.639], "atoms": 56, "thickness_between_outer_atoms_A": 20.9, "plane_at_the_interface_before_relaxing": "1 N"}, "electrode": {"bulk_lattice_lengths_A": [3.204, 3.204, 7.795], "atoms": 36, "thickness_between_outer_atoms_A": 10.1, "plane_at_the_interface_before_relaxing": "4 Si", "strain_in_the_plane": "+3.6% and +3.6%"}, "shortest_distance_across": "1.74 Å, from the electrode's Si to the film's N"}, "warnings": ["Some of these results are doubtful; see the notes after them."], "definitions": "The permittivity is along the film's normal. For a film of thickness t, 1/C per area is t/(ε ε₀) plus this one interface's inverse capacitance, and a capacitor's other interface adds its own. t counts from where the film would begin if all its atoms had the density of its middle, and each Å by which that plane is moved into the film adds 11.29/ε m²/F. A negative value only means that the film acts thinner than t. The added oxide thickness is the same quantity in Å of SiO₂. The electrode's imperfect screening is included. A small part of that, the Fermi level's rise within its bands, was worked out from its levels outside the program. Here t counts from 0.90 Å above the electrode's highest atom. Our DFT code's own output counts t from the input's dielectric_boundary, midway between the two sides, and lacks that small part, so it prints another value.", "with_relaxed_ions": {"method": "r²SCAN+rVV10, on 4×4 k-points with 0.15 eV of Gaussian smearing. A charged sheet over the film draws in 3×10¹² electrons per cm², and the values come from a straight line through the potential's change in the film. The ions relax in its field, at 0 K, with the film free along its normal and in shear but clamped in its plane. In a first attempt the gate moved an atom by 0.73 Å, so the stack was relaxed more tightly beforehand. That moved atoms up to 0.70 Å from the structure below, and for these values t counts from 0.91 Å above the highest atom under the film.", "program": "Our DFT code (PAW, 500 eV)", "known_error": "The permittivity was a median of 4% from measurements at room temperature, on 39 crystals, but four of the five measured above 30 came out 18 to 110% too high. The inverse capacitance failed its check, and in trials on about 40 stacks a thicker film, a tighter relaxation or an electrode's finer k-mesh moved it by up to 0.8 m²/F, but for one that then fell into another structure.", "warnings": ["Some of these results are doubtful; see the notes after them."], "why_null": "The gate moved an atom by 0.14 Å, which is no longer a linear response. The film is too thin or uneven for one permittivity, which varies by 12% in its middle. The bulk crystal is unstable at 0 K in this functional, so the static permittivity depends on how the film has distorted. The inverse capacitance's own estimated error is 3.9 m²/F.", "errors_from_the_lines_bend_and_any_leak_alone": {"permittivity": 0.5, "inverse_capacitance_m2_per_F": 4.0}, "static_permittivity": null, "inverse_interface_capacitance_m2_per_F": null, "added_oxide_thickness_A": null, "notes_on_the_results": {"warnings": ["The gate stack's results may be inaccurate because the permittivity varies by 12.3% near the middle of the film. Use a thicker film of one material.", "The structure below isn't a minimum, as a tighter relaxation moved atoms by up to 0.70 Å. The frozen values are from before that and the relaxed ones from after, so they differ by more than the ions' response."]}}, "with_frozen_ions": {"method": "r²SCAN+rVV10, on 4×4 k-points with 0.15 eV of Gaussian smearing. A charged sheet over the film draws in 3×10¹² electrons per cm², and the values come from a straight line through the potential's change in the film. The ions are frozen.", "program": "Our DFT code (PAW, 500 eV)", "known_error": "The permittivity was 5% too high on average, against 36 measured crystals. This inverse capacitance wasn't compared with measurements. A k-mesh twice as fine moved it by up to 0.3 m²/F on ten electrodes. VASP repeated it within 0.5 on five of the six stacks that had a value in both codes.", "warnings": ["Some of these results are doubtful; see the notes after them."], "errors_from_the_lines_bend_and_any_leak_alone": {"permittivity": 0.02, "inverse_capacitance_m2_per_F": 0.4}, "electronic_permittivity": 2.4, "inverse_interface_capacitance_m2_per_F": -2.9, "added_oxide_thickness_A": -1.0, "notes_on_the_results": {"warnings": ["The structure below isn't a minimum, as a tighter relaxation moved atoms by up to 0.70 Å. The frozen values are from before that and the relaxed ones from after, so they differ by more than the ions' response."]}}, "bulk_crystal": {"method": "The dielectric response of the film's bulk crystal in r²SCAN+rVV10, along the film's normal, at 0 K and in a fixed cell", "program": "our DFT code", "known_error": "Against measurements, the electronic value was 5% too high on average (41 crystals). The static one was a median of 5% off (43), but up to 60% too high where a mode is soft, and over three times too high in rutile.", "why_null": "The crystal has an unstable mode at 0 K, and so no static permittivity.", "pressure_at_this_lattice_GPa": -0.1, "static_permittivity": null, "electronic_permittivity": 2.49}, "structure": {"about": "As relaxed above. The first 56 atoms are the film's.", "cell_in_the_plane_A": [[6.639, 0.0], [0.0, 6.639]], "symbols": "N C N Si N N C C N N Si N N C C N N Si N N C C N N Si N N C C N N Si N N C C N N Si N N C C N N Si N N C C N N Si N C N Si W Si Si W Si Si W Si Si W Si Si W Si Si W Si Si W Si Si W Si Si W Si Si W Si Si W Si Si W Si", "positions_A": "6.02 -0.12 38.70; 5.66 0.95 38.41; 5.35 2.15 38.04; 4.13 2.85 37.30; 2.66 2.20 36.95; 4.21 4.44 36.85; 1.72 1.70 36.36; 4.70 5.39 36.28; 0.81 1.18 35.79; 5.06 6.34 35.66; -0.55 0.79 34.90; 5.19 2.21 34.60; -0.04 6.76 33.42; 4.29 2.75 34.01; 0.60 5.78 33.08; 3.37 3.37 33.53; 1.17 4.80 32.68; 2.54 3.96 32.18; 2.06 2.67 31.23; 3.53 4.99 31.29; 1.60 1.70 30.69; 4.48 5.51 30.76; 1.21 0.70 30.14; 5.39 6.09 30.24; 0.10 -0.23 29.29; 6.26 0.59 27.88; 0.83 4.94 28.86; 5.34 1.25 27.46; 1.84 4.41 28.46; 4.42 1.86 26.97; 2.83 3.82 28.11; 3.53 3.26 26.67; 2.30 2.90 25.57; 4.51 4.48 26.05; 1.56 2.06 25.11; 5.43 4.93 25.43; 0.76 1.31 24.62; 6.38 5.39 24.84; 0.53 -0.17 23.82; 6.25 0.10 22.42; 2.04 5.83 23.40; 5.38 0.89 22.11; 2.63 4.85 23.00; 4.49 1.60 21.75; 3.30 3.91 22.67; 3.66 2.99 21.29; 2.22 2.53 20.55; 4.63 3.91 20.26; 1.42 1.93 19.89; 5.05 4.90 19.72; 0.54 1.40 19.23; 5.43 5.90 19.16; 0.20 6.56 18.46; 1.52 5.50 18.77; 2.20 4.64 18.24; 2.91 3.79 17.76; 6.47 3.58 6.00; 4.81 5.24 7.18; 6.47 3.58 8.45; 4.81 5.24 9.72; 6.46 3.58 11.01; 4.81 5.25 12.29; 6.47 3.59 13.58; 4.79 5.26 14.85; 6.45 3.59 16.05; 3.15 3.58 6.00; 1.49 5.24 7.18; 3.15 3.58 8.45; 1.49 5.24 9.72; 3.15 3.59 11.01; 1.48 5.24 12.28; 3.16 3.58 13.55; 1.48 5.23 14.82; 3.19 3.52 16.07; 6.47 0.26 6.00; 4.81 1.92 7.18; 6.47 0.26 8.45; 4.81 1.92 9.72; 6.47 0.26 11.01; 4.81 1.92 12.29; 6.47 0.25 13.58; 4.83 1.93 14.86; 6.49 0.26 16.12; 3.15 0.26 6.00; 1.49 1.92 7.18; 3.15 0.26 8.45; 1.49 1.92 9.72; 3.15 0.27 11.01; 1.49 1.92 12.29; 3.14 0.26 13.57; 1.50 1.91 14.84; 3.14 0.29 16.02"}, "notes_on_the_results": {"warnings": ["In the film's middle, bonds have changed by 0.01 Å rms and the spacing by −16.4%. So it is no longer quite the named crystal."]}, "run_times": ["structure search with the learned potential PET-MAD and D3 (92 atoms): 289 s on 16 vCPUs (AMD EPYC).", "r²SCAN+rVV10 relaxation of the stack in our DFT code (92 atoms): 1,548 s on 16 vCPUs (Intel Xeon).", "r²SCAN+rVV10 gating of the stack with frozen ions in our DFT code (92 atoms): 272 s on 16 vCPUs (AMD EPYC).", "r²SCAN+rVV10 gating of the stack with relaxed ions in our DFT code, 2 runs (92 atoms): 1,408 to 1,633 s each on 32 vCPUs (AMD EPYC).", "r²SCAN+rVV10 dielectric response of the bulk crystal in our DFT code (14 atoms): 50 s on 16 vCPUs (AMD EPYC)."]}